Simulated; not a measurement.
{"formula": "Na3SmDy2Se6", "space_group": "C2/m", "property": "relaxed structure and formation energy", "method": {"name": "r²SCAN+rVV10", "program": "our DFT code"}, "notes": ["A learned potential took the relaxation's first steps, and DFT finished it. No distortion of lower symmetry was looked for, except any that an order of spins or orbitals brings, so the crystal may be unstable against one.", "The hull is built from a list of measured and predicted phases of these elements, in the same method. Most of those were relaxed by a learned potential and then loosely by DFT, which in a few left the potential's cell as it was.", "A label such as Na1 counts that element's sites, in the structure's order.", "The formation energy is relative to bcc Na, rhombohedral Sm, hcp Dy (taken without spin, though weak 5d moments would lower that metal by about 20 meV per atom in r²SCAN with 4f frozen) and trigonal Se.", "Our list of phases has no other structure of this formula, so none was compared.", "Sm and Dy are calculated as trivalent, with their 4f electrons held in the core, so those moments and levels are left out. Their PAW files are pslibrary's, regenerated with an added f projector that was set by agreement with VASP.", "Holding 4f in the core leaves false steps in formation energy from one lanthanide to the next. The energy above the hull mostly cancels these steps. A frozen 4f shell overstates the lanthanides' contraction. In our r²SCAN tests against measured cells, insulators' volumes were typically 2% too large with Pr or Nd and 1 to 2% too small with Dy to Tm, against 0.5% too large with Y, La or Lu. Sm's empty 4f level may really lie below the conduction band, and narrow the gap.", "The gap in r²SCAN+rVV10 is usually too narrow, unless a real 4f level lies inside it."], "structure": {"cell": {"a": 7.157, "b": 12.392, "c": 7.27, "beta": 109.16}, "sites": [["Na", "2a", 0, 0, 0], ["Na", "4g", 0, 0.3343, 0], ["Sm", "2d", 0, 0.5, 0.5], ["Dy", "4h", 0, 0.1668, 0.5], ["Se", "4i", 0.2397, 0, 0.7345], ["Se", "8j", 0.2474, 0.3308, 0.7342]], "relaxed_in": "r²SCAN+rVV10", "before_relaxation": {"source": "a calculated one from the Alexandria database", "space_group": "C2/m", "cell": {"a": 7.231, "b": 12.526, "c": 7.412, "beta": 108.98}, "sites": [["Na", "2a", 0, 0, 0], ["Na", "4g", 0, 0.3341, 0], ["Sm", "2d", 0, 0.5, 0.5], ["Dy", "4h", 0, 0.1668, 0.5], ["Se", "4i", 0.2386, 0, 0.731], ["Se", "8j", 0.2461, 0.3308, 0.7307]]}}, "values": {"formation_energy_eV_per_atom": -1.988, "energy_above_hull_meV_per_atom": 1, "band_gap_eV": 2.14, "gap_is_direct": false, "least_direct_gap_eV": 2.59, "density_g_per_cm3": 5.55, "volume_Å3_per_atom": 25.38, "magnetic_order_without_4f_moments": "none", "dimensions_of_bonding": 3, "is_polar": false, "nearest_neighbours_Å": {"Dy–Se": 2.86, "Sm–Se": 2.91, "Na–Se": 2.97}, "neighbours": {"Na1": "6 Se (2 at 2.97 and 4 at 3.02 Å) [NaSe₆ octahedron, angles 86 to 94°]", "Na2": "6 Se (2 at 2.98, 2 at 3.01 and 2 at 3.02 Å) [NaSe₆ octahedron, angles 86 to 94°]", "Sm": "6 Se at 2.91 Å [SmSe₆ octahedron]", "Dy": "6 Se at 2.86 Å [DySe₆ octahedron]", "Se1": "2 Dy at 2.86 Å, 1 Sm at 2.91 Å and 3 Na (1 at 2.97 and 2 at 3.01 Å)", "Se2": "2 Dy at 2.86 Å, 1 Sm at 2.91 Å and 3 Na (1 at 2.98 and 2 at 3.02 Å)"}, "lowest_mixture_of_other_formulas": [{"formula": "NaDySe2", "space_group": "R-3m", "share_of_atoms": 0.667, "formation_energy_eV_per_atom": -1.995, "structure_is_from": "the Materials Project"}, {"formula": "NaSmSe2", "space_group": "R-3m", "share_of_atoms": 0.333, "formation_energy_eV_per_atom": -1.978, "structure_is_from": "the Materials Project"}], "energy_above_that_mixture_meV_per_atom": 1}, "notes_on_the_results": {"notes": ["Through its 6 Se, each Na shares edges with 6 Na, 2 Sm and 4 Dy, and corners with 2 Sm and 4 Dy. Through its 6 Se, Sm shares edges with 6 Na and 6 Dy, and corners with 6 Na. Through its 6 Se, Dy shares edges with 6 Na, 3 Sm and 3 Dy, and corners with 6 Na.", "No moments survive from a start with parallel spins.", "The band gap is indirect, from Γ to the zone-boundary point k = (0, 1, 0). The least direct gap lies at a point near k = (0, 0.83, 0). Here k is in the reciprocal axes of the conventional cell."], "on_the_method": {"known_error": "On compounds with a large volume per atom in our tests, it missed measured formation enthalpies by 0.06 eV per atom and volumes by 1.7% on average. Its competing phases and elements may have used any of our builds. Put on one zero, their energies agreed within 0.13 meV per atom in nine of ten, but about one magnetic run in fifty ended in another state."}}, "run_times": {"relaxation_and_ground_state": ["The learned potential PET-OMat, first guess at the structure, which DFT may not use (12 atoms): 14 s on 4 vCPUs (AMD EPYC).", "Our DFT code, r²SCAN+rVV10 single point (12 atoms, 40 k-points, spin-polarised): 41 s on 4 vCPUs (Intel Xeon).", "Our DFT code, r²SCAN+rVV10 single point (12 atoms, 135 k-points): 10 s on 16 vCPUs (Intel Xeon).", "Our DFT code, r²SCAN+rVV10 relaxation (12 atoms, 40 k-points, 5 steps): 9 s on 16 vCPUs (Intel Xeon).", "Our DFT code, r²SCAN+rVV10 single point with band energies, 2 runs (12 atoms, 32 k-points): 8 s (bands at 62 k-points) and 13 s (bands at 79 k-points) on 16 vCPUs (Intel Xeon).", "Our DFT code, r²SCAN+rVV10 single point with band energies (12 atoms, 32 k-points, bands at 27 k-points): 26 s on 4 vCPUs (Intel Xeon).", "Together these used 16 vCPU-minutes."]}}